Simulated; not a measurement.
{"formula": "Ba2TmO3F", "space_group": "P4/nmm", "property": "relaxed structure and formation energy", "method": {"name": "r²SCAN", "program": "our DFT code", "known_error": "On compounds of trivalent lanthanides with 4f in the core in our tests, it missed measured volumes by 1.5% and five formation enthalpies by 0.1 eV per atom on average. Its competing phases and elements may have used any of our builds. Put on one zero, their energies agreed within 0.13 meV per atom in nine of ten, but about one magnetic run in fifty ended in another state."}, "notes": ["A learned potential took the relaxation's first steps, and DFT finished it. No distortion of lower symmetry was looked for, except any that an order of spins or orbitals brings, so the crystal may be unstable against one.", "The hull is built from a list of measured and predicted phases of these elements, in the same method. Most of those were relaxed by a learned potential and then loosely by DFT, which in a few left the potential's cell as it was.", "A label such as Ba1 counts that element's sites, in the structure's order.", "Our list of phases has no other structure of this formula, so none was compared.", "Tm is calculated as trivalent, with its 4f electrons held in the core, so their moment and levels are left out. Its PAW file is pslibrary's, regenerated with an added f projector that was set by agreement with VASP.", "Holding 4f in the core leaves false steps in formation energy from one lanthanide to the next. In our tests against measurement, and relative to La₂O₃, the sesquioxides in plain r²SCAN are bound too weakly by 0.4 eV for each Pr, 0.25 for Nd and 0.1 for Sm, and too strongly by up to 0.1 for Tb to Er and 0.2 for Tm. Gd's and Lu's, with 4f in the valence, are 0.15 and 0.2 too weak on that scale. The steps are smaller in alloys. The energy above the hull mostly cancels these steps. A frozen 4f shell overstates the lanthanides' contraction. In our r²SCAN tests against measured cells, insulators' volumes were typically 2% too large with Pr or Nd and 1 to 2% too small with Dy to Tm, against 0.5% too large with Y, La or Lu. Tm's empty 4f level may really lie below the conduction band, and narrow the gap.", "The gap in r²SCAN is usually too narrow, unless a real 4f level lies inside it."], "values": {"formation_energy_eV_per_atom": -3.545, "energy_above_hull_meV_per_atom": 0, "band_gap_eV": 3.92, "gap_is_direct": true, "least_direct_gap_eV": 3.92, "density_g_per_cm3": 6.71, "volume_Å3_per_atom": 18.04, "magnetic_order_without_4f_moments": "none", "dimensions_of_bonding": 3, "is_polar": false, "nearest_neighbours_Å": {"Tm–O": 2.13, "Tm–F": 2.49, "Ba–O": 2.53}, "neighbours": {"Ba1": "9 O (1 at 2.53, 4 at 3.06 and 4 at 3.07 Å)", "Ba2": "4 O at 2.68 Å and 5 F (1 at 2.69 and 4 at 3.10 Å)", "Tm": "5 O (1 at 2.13 and 4 at 2.18 Å) and 1 F at 2.49 Å [TmO₅F octahedron, uneven bonds, angles 82 to 98°]", "O1": "1 Tm at 2.13 Å and 5 Ba (1 at 2.53 and 4 at 3.06 Å)", "O2": "2 Tm at 2.18 Å (164° apart) and 4 Ba (2 at 2.68 and 2 at 3.07 Å)", "F": "1 Tm at 2.49 Å and 5 Ba (1 at 2.69 and 4 at 3.10 Å)"}, "shortest_distances_of_other_pairs_Å": {"Ba–Tm": 3.58, "Ba–Ba": 3.78}, "lowest_mixture_of_other_formulas": [{"formula": "Ba3Tm4O9", "space_group": "R3", "share_of_atoms": 0.571, "formation_energy_eV_per_atom": -3.574, "structure_is_from": "our own calculations"}, {"formula": "BaF2", "space_group": "Fm-3m", "share_of_atoms": 0.214, "formation_energy_eV_per_atom": -4.183, "structure_is_from": "the Materials Project"}, {"formula": "BaO", "space_group": "Fm-3m", "share_of_atoms": 0.214, "formation_energy_eV_per_atom": -2.759, "structure_is_from": "the Materials Project"}], "energy_above_that_mixture_meV_per_atom": -15}, "structure": {"origin_choice": 2, "cell": {"a": 4.306, "c": 13.624}, "sites": [["Ba", "2c", 0.25, 0.25, 0.1022], ["Ba", "2c", 0.25, 0.25, 0.38], ["Tm", "2c", 0.25, 0.25, 0.7602], ["O", "2c", 0.25, 0.25, 0.9164], ["O", "4f", 0.75, 0.25, 0.2626], ["F", "2c", 0.25, 0.25, 0.5773]], "relaxed_in": "r²SCAN", "before_relaxation": {"source": "a guess, made by putting other elements into another crystal's structure, and relaxing or resizing it with learned potentials", "space_group": "P4/nmm", "origin_choice": 2, "cell": {"a": 4.319, "c": 13.569}, "sites": [["Ba", "2c", 0.25, 0.25, 0.1021], ["Ba", "2c", 0.25, 0.25, 0.3792], ["Tm", "2c", 0.25, 0.25, 0.7613], ["O", "2c", 0.25, 0.25, 0.9161], ["O", "4f", 0.75, 0.25, 0.2615], ["F", "2c", 0.25, 0.25, 0.575]]}}, "notes_on_the_results": {"notes": ["Through its 9 O, Ba1 shares faces with 5 Ba and 4 Tm, edges with 4 Ba, and corners with 8 Ba and 1 Tm. Through its 4 O and 5 F, Ba2 shares faces with 5 Ba and 4 Tm, edges with 4 Ba, and corners with 8 Ba and 1 Tm. Through its 5 O and 1 F, Tm shares faces with 8 Ba, and corners with 2 Ba and 4 Tm (Tm–O–Tm 164°).", "The formation energy is relative to bcc Ba, hcp Tm (taken without spin, though weak 5d moments would lower that metal by about 25 meV per atom in r²SCAN with 4f frozen), O₂ molecules and F₂ molecules.", "The relaxed crystal is itself among the listed phases, one built by analogy with a form of Ba₂ScO₃F.", "No moments survive from a start with parallel spins.", "The band gap is direct, at Γ. The valence bands are as high at Z, to within 0.01 eV."]}, "run_times": {"relaxation_and_ground_state": ["The learned potential PET-OMat, first guess at the structure, which DFT may not use (14 atoms): 7 s on 4 vCPUs (Intel Xeon).", "Our DFT code, r²SCAN single point, 2 runs (14 atoms): 15 s (32 k-points, spin-polarised) and 16 s (144 k-points) on 4 vCPUs (Intel Xeon).", "Our DFT code, r²SCAN relaxation (14 atoms, 32 k-points, 8 steps): 23 s on 4 vCPUs (Intel Xeon).", "Our DFT code, r²SCAN single point with band energies, 2 runs (14 atoms, 36 k-points): 10 s (bands at 6 k-points) and 20 s (bands at 42 k-points) on 4 vCPUs (Intel Xeon).", "Together these used 6.1 vCPU-minutes."]}}